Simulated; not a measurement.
{"formula": "Sr3Ga10TiO20", "space_group": "C2/m", "property": "refractive index and optical absorption", "method": {"name": "r²SCAN by independent particles, moved to HSE06's gap, without excitons, local fields, phonons or spin–orbit coupling", "program": "dft", "known_error": "In our tests on 54 crystals with direct gaps over 1.2 eV, it missed the refractive index measured below the gap by 3% on average, while Abbe numbers were about a quarter too high, and absorption near the edge was often only half the measured."}, "notes": ["The onsets share the error of HSE06's gap. In our tests on 35 oxides of early transition metals to which it gave over 4 eV, HSE06's gap was always wider than the measured one, mostly an edge of absorption, by 1.0 eV on average.", "Coordinates of k are in the reciprocal axes of the conventional cell.", "The remaining notes are on the crystal's structure and ground state.", "In a wide-gap oxide of Ti, V, Nb, Ta, Mo or W, the gap in r²SCAN is typically 0 to 15% below the measured edge of absorption, by our tests."], "values": {"refractive_index_at_long_wavelengths": 1.81, "electronic_permittivity": 3.29, "refractive_index_at_589_nm": 1.85, "refractive_index_at_589_nm_by_polarisation": {"at 7° from a": 1.82, "along b": 1.84, "nearly perpendicular to the ab plane": 1.88}, "birefringence_at_long_wavelengths": 0.058, "birefringence_at_589_nm": 0.064, "abbe_number": 37, "onset_of_direct_absorption_at_1_per_μm_eV": 4.71, "onset_above_band_gap_eV": 0.12, "onset_of_direct_absorption_at_10_per_μm_eV": 5.04, "direct_absorption_at_589_nm_per_μm": 0, "efficiency_of_an_ideal_solar_cell_0.5_μm_thick_by_direct_absorption_percent": 0.0}, "structure": {"cell": {"a": 15.501, "b": 11.679, "c": 5.099, "beta": 108.52}, "sites": [["Sr", "2a", 0, 0, 0], ["Sr", "4i", 0.2774, 0, 0.2846], ["Ga", "4h", 0, 0.3653, 0.5], ["Ga", "8j", 0.1399, 0.2829, 0.1663], ["Ga", "8j", 0.1424, 0.1355, 0.6523], ["Ti", "2b", 0, 0.5, 0], ["O", "4i", 0.0936, 0, 0.4957], ["O", "4i", 0.4338, 0, 0.6112], ["O", "8j", 0.0751, 0.3818, 0.8924], ["O", "8j", 0.0798, 0.2521, 0.4225], ["O", "8j", 0.1423, 0.1397, 0.0131], ["O", "8j", 0.2407, 0.3636, 0.3529]], "relaxed_in": "r²SCAN", "starting_structure": "a calculated one from the Materials Project"}, "ground_state": {"method": "r²SCAN", "program": "dft", "energy_above_hull_meV_per_atom": 15, "magnetic_order": "none"}, "notes_on_the_results": {"notes": ["Every transition is moved up by 1.19 eV, which makes the least direct gap 4.61 eV, as in HSE06. The band gap in HSE06 is 4.58 eV, and without phonons nothing is absorbed between the two.", "The transition across r²SCAN's least direct gap, at the zone-boundary point k = (1, 0, −0.5), is weak: its Kane energy 2|p|²/m is 0.05 eV, as a mean over polarisations. The first transition at that point whose mean Kane energy is 1 eV or more lies 3.02 eV higher.", "Some polarisation reaches 1 per μm at 4.65 eV, and at 4.93 eV all of them do, a spread of 0.27 eV. The first polarisation lies along b and the last at 34° from c, 90° apart. In between, the strongest absorption falls back to 1.8 per μm, at 4.87 eV.", "Up to 12 eV, the mean ε₂, smoothed by 0.1 eV, has a peak of 3.1 at 8.7 eV."]}, "run_times": {"this_property": ["HSE06 single point with band energies (34 atoms, 18 k-points, bands at 7 k-points): 41 s on 16 vCPUs (AMD EPYC).", "r²SCAN single point with independent-particle optics (34 atoms, 40 k-points, 20-point k-mesh for the optics, 263 bands, k·p interpolation between the k-points): 48 s on 16 vCPUs (AMD EPYC).", "r²SCAN single point with independent-particle optics (34 atoms, 40 k-points, 1 k-point for the optics, 72 empty bands): 18 s on 16 vCPUs (AMD EPYC).", "Together these used 29 vCPU-minutes."]}}